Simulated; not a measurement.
{"formula": "Y4GeSi3", "space_group": "Pmm2", "property": "electric field gradients and quadrupole couplings", "method": {"name": "r²SCAN", "program": "dft", "known_error": "In our tests on 74 crystals, 83 quadrupole couplings of various elements lay typically 10% from the measured ones, and within 25% four times in five, though small ones can be far off."}, "notes": ["The gradients are for atoms at rest. Vzz is the tensor's principal value of largest size. A coupling is the size of eQVzz/h, for the isotope's tabulated quadrupole moment Q (Stone, IAEA, INDC(NDS)-0833, 2021). A site's number counts its element's sites in the structure's order."], "structure": {"cell": {"a": 3.865, "b": 4.291, "c": 10.597}, "sites": [["Y", "1a", 0, 0, 0], ["Y", "1b", 0, 0.5, 0.497], ["Y", "1c", 0.5, 0, 0.2782], ["Y", "1d", 0.5, 0.5, 0.7791], ["Ge", "1a", 0, 0, 0.718], ["Si", "1b", 0, 0.5, 0.2137], ["Si", "1c", 0.5, 0, 0.558], ["Si", "1d", 0.5, 0.5, 0.0622]], "relaxed_in": "r²SCAN", "starting_structure": "a guess, made by putting other elements into another crystal's structure, and relaxing or resizing it with learned potentials"}, "values": {"sites": {"Y1": {"Vzz_1e21_V_per_m2": -2.0, "asymmetry": 0.35}, "Y2": {"Vzz_1e21_V_per_m2": -2.35, "asymmetry": 0.54}, "Y3": {"Vzz_1e21_V_per_m2": -1.68, "asymmetry": 0.13}, "Y4": {"Vzz_1e21_V_per_m2": -1.54, "asymmetry": 0.08}, "Ge": {"Vzz_1e21_V_per_m2": -8.34, "asymmetry": 0.3, "Vzz_axis": "along b", "isotope": "73Ge", "quadrupole_coupling_size_MHz": 39.5, "highest_NQR_line_MHz": 6.54}, "Si1": {"Vzz_1e21_V_per_m2": -2.83, "asymmetry": 0.66}, "Si2": {"Vzz_1e21_V_per_m2": -3.41, "asymmetry": 0.41}, "Si3": {"Vzz_1e21_V_per_m2": -2.83, "asymmetry": 0.6}}}, "ground_state": {"method": "r²SCAN", "program": "dft", "energy_above_hull_meV_per_atom": 5, "magnetic_order": "none"}, "notes_on_the_results": {"notes": ["By Löwdin's projections, Ge's p orbital along the axis of Vzz holds 1.16 electrons, and the two across it 0.97 each on average. These counts move charge from anions to cations, so they compare only between sites with like neighbours, and to about 0.03 electron. In our tests an imbalance of under 0.2 electron followed the gradient poorly.", "At Y1, Y2, Y3, Y4, Si1, Si2 and Si3, a coarser mesh of k-points may change the gradient by up to a quarter, or by 0.04 × 10²¹ V/m² where it is small."]}, "run_times": {"this_property": ["r²SCAN single point with electric field gradients, 2 runs (8 atoms): 14 s (1,080 k-points) and 21 s (2,240 k-points) on 16 vCPUs (AMD EPYC).", "r²SCAN single point (8 atoms, 528 k-points): 33 s on 4 vCPUs (AMD EPYC).", "Together these used 12 vCPU-minutes."]}}